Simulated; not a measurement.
{"formula": "SrRhPt", "space_group": "Imma", "property": "surface energy and work function", "of": {"face": "(0 1 1)", "terminations": ["Pt, with Sr at 0.56 Å beneath it as cut", "Sr, with Rh2Pt at 1.67 Å beneath it as cut"]}, "method": {"name": "r²SCAN on a slab", "program": "dft", "known_error": "In our r²SCAN tests, work functions were 0.2 eV too low on average and up to 0.7 (37 faces of 16 crystals), and five elements' mean surface energies within 21% of measurement; compounds' are untested."}, "notes": ["The surface stress is rough: in our test on one face of a metal, it went from 0.8 to 1.9 N/m with the mesh and the thickness.", "The cut breaks 19.3 Sr–Pt (3.20 to 3.22 Å), 15.4 Sr–Rh (3.21 Å), 11.6 Sr–Sr (3.35 to 3.36 Å), 7.7 Rh–Pt (2.74 Å) and 3.9 Pt–Pt (2.74 Å) bonds per nm², for the two new faces together.", "The slab's two sides differ, so its energy and stress are their means, and any pair of numbers is in the order of the terminations.", "The slab is bare and stoichiometric. A learned potential (PET-OMat) chose its cut and starting positions, from which r²SCAN relaxed it, with its middle held. A reconstruction may have been missed, and no other thickness was tried.", "The values leave out spin–orbit coupling."], "values": {"mean_surface_energy_J_per_m2": 1.31, "work_function_eV": [2.99, 1.69], "mean_tensile_surface_stress_averaged_over_directions_N_per_m": 2.5, "outer_atoms_move_out_from_slab_middle_A": [{"Pt": -0.18}, {"Sr": -0.05}]}, "structure": {"cell": {"a": 5.46, "b": 5.47, "c": 7.77}, "sites": [["Sr", "4e", 0, 0.25, 0.6241], ["Rh", "4c", 0.25, 0.25, 0.25], ["Pt", "4a", 0, 0, 0]], "relaxed_in": "r²SCAN", "starting_structure": "a calculated one from the Alexandria database", "slab": {"atoms": 18, "thickness_A": 13.4, "surface_cell": {"a": 5.46, "b": 5.48, "gamma": 60.1}}}, "ground_state": {"method": "r²SCAN", "program": "dft", "energy_above_hull_meV_per_atom": 0, "magnetic_order": "none"}, "notes_on_the_results": {"notes": ["Another cut of this face gives 1.29 J/m²."]}, "run_times": {"this_property": ["The learned potential PET-OMat, first guess at the structure, which DFT may not use (6 atoms): 9 s on 4 vCPUs (AMD EPYC).", "The learned potential PET-OMat, screening and relaxations of candidate slabs, 3 runs (at most 112 atoms): from 45 s (1 face) to 4.3 min (12 faces) on 16 vCPUs (AMD EPYC), summing to 6.1 min.", "r²SCAN relaxation in a fixed cell, 7 runs (cell with vacuum): from 40 s (36 atoms, 28 k-points, 5 steps) to 1.7 min (48 atoms, 28 k-points, 5 steps) on 16 vCPUs, summing to 7.8 min.", "r²SCAN single point, 12 runs: from 21 s (18 atoms, 100 k-points, cell with vacuum) to 2.0 min (48 atoms, 60 k-points, cell with vacuum) on 16 vCPUs, summing to 9.8 min.", "r²SCAN single point, 2 runs (6 atoms, 1,500 k-points): 55 to 86 s each on 4 vCPUs (Intel Xeon).", "Together these used 6.5 vCPU-hours.", "These runs were for 7 cuts of its faces together."]}}